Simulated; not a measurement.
{"formula": "ReP3", "space_group": "Pnma", "property": "electric field gradients and quadrupole couplings", "method": {"name": "r²SCAN", "program": "dft", "known_error": "In our tests on 74 crystals, 83 quadrupole couplings of various elements lay typically 10% from the measured ones, and within 25% four times in five, though small ones can be far off."}, "notes": ["The gradients are for atoms at rest. Vzz is the tensor's principal value of largest size. A coupling is the size of eQVzz/h, for the isotope's tabulated quadrupole moment Q (Stone, IAEA, INDC(NDS)-0833, 2021). A site's number counts its element's sites in the structure's order. The gradients are calculated with harder PAW data than usual, which can change the gradients at elements other than Re by about a tenth.", "Spin–orbit coupling is left out, which can move the gradients at and beside Re. In our tests it moved some heavy elements' by next to nothing, and Bi's in Bi₂Se₃ by over half.", "The remaining notes are on the crystal's structure and ground state.", "The ground state's two gaps alone don't show whether spin–orbit coupling has inverted the bands.", "With spin–orbit coupling a gap in r²SCAN is usually too narrow, unless the bands are inverted, so it needn't be nearer the real one than the gap without."], "caution": "The crystal's structure or ground state is in some doubt; see the notes after the results.", "values": {"sites": {"Re": {"Vzz_1e21_V_per_m2": 38.1, "asymmetry": 0.4, "Vzz_axis": "along b", "isotope": "187Re", "quadrupole_coupling_size_MHz": 1786, "highest_NQR_line_MHz": 520}, "P1": {"Vzz_1e21_V_per_m2": -6.09, "asymmetry": 0.04}, "P2": {"Vzz_1e21_V_per_m2": -7.47, "asymmetry": 0.2}, "P3": {"Vzz_1e21_V_per_m2": 4.53, "asymmetry": 0.3}}}, "structure": {"cell": {"a": 15.386, "b": 3.147, "c": 5.13}, "sites": [["Re", "4c", 0.1502, 0.25, 0.1505], ["P", "4c", 0.0129, 0.25, 0.3536], ["P", "4c", 0.2934, 0.25, 0.9789], ["P", "4c", 0.3821, 0.25, 0.323]], "relaxed_in": "r²SCAN", "starting_structure": "a calculated one from the Materials Project"}, "ground_state": {"method": "r²SCAN", "program": "dft", "energy_above_hull_meV_per_atom": 13, "magnetic_order": "none"}, "notes_on_the_results": {"notes": ["By Löwdin's projections, Re's d orbitals hold 6.33 electrons, and dxy + dx²−y² − (dxz + dyz)/2 − dz² is +0.34, with z along the axis of Vzz. These counts move charge from anions to cations, so they compare only between sites with like neighbours, and to about 0.03 electron. A positive imbalance makes Vzz more positive, but uneven p orbitals, which aren't counted, often outweigh it.", "The remaining notes are on the crystal's structure and ground state.", "In r²SCAN, a gap as narrow as this crystal's is often half the real one, or less."]}, "run_times": {"this_property": ["r²SCAN single point with electric field gradients (16 atoms, 144 k-points, 800 eV cutoff): 36 s on 4 vCPUs (AMD EPYC).", "r²SCAN single point (16 atoms, 144 k-points): 21 s on 4 vCPUs (AMD EPYC).", "Together these used 3.8 vCPU-minutes."]}}